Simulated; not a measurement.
{"series": "O K edges: perfect cells of amorphous In–Ga–Zn oxides with Ga:Zn = 1:3", "what_changes": "In's share of the cations, and the rate of cooling where the members' names differ in it", "about": "These values are gathered from the members' own records, and the series may have further members that aren't given here. A pair of members is compared in the methods that have both. The methods disagree on it if two put it in opposite orders, each by more than any stated margin, and it's otherwise too close to tell if one is within that margin. Signs are counted likewise. A percentage is null where the mean size is within the margin. Agreement between methods doesn't show that they're right.", "quantities": [{"quantity": "the mean over a film of the edge of an O drawn at random, in eV", "methods_and_checks": ["Plane-wave PAW DFT in VASP 6.6.1, with the potentials In_d, Ga_d_GW, Zn, O and H, at 450 eV, in a periodic amorphous cell of about 72 metal atoms, made self-consistent at the one k-point (¼, ¼, ¼). Each run begins with a rough one in PBEsol, which in a charged cell gives a BRMIX warning, as it starts from neutral atoms. Every run is a single point at a structure that r²SCAN relaxed in our DFT code, in a cell that a learned potential had quenched. The O K edge is the absorption of X-rays by one O's 1s electron, in the dipole approximation, as the mean of three polarisations. The cell is made self-consistent, without spin, with a whole 1s electron or half of one taken from that O and from the cell, in the meta-GGA r²SCAN or LAK. With that density held, the empty levels are found at four special k-points. A line's energy is its level, plus the cost in total energy of the whole hole in the same functional, plus one constant for each method, which puts crystalline ZnO's highest peak at 537.6 eV, the median of seven published spectra, which span 1.1 eV. Lines are Gaussians, 1 eV wide at half height, and there are no vibrations or excitations of a second electron. Everything is for 528 to 548 eV. The edge is where the cross-section first reaches 0.25 Mb, the mean energy is weighted by it, and a peak is a maximum that stands out by 3% of the highest. An initial-state shift is the depth of r²SCAN's 1s level with no hole, less the mean in the perfect cell. The O were drawn at random. In, Ga and Zn count as bonded to O within 2.65, 2.35 and 2.5 Å, and to H within 2.45, 2.2 and 2.25, and H to O within 1.3. At three sites in r²SCAN with a whole hole, a 3×3×3 mesh in place of the four k-points changed the cross-section by 1% on average, and moved the edge and peaks by at most 0.1 eV, though a faint peak can come or go. No larger cell was tried, and no second code has repeated a spectrum. Six measured peaks of crystalline β-Ga₂O₃, In₂O₃ and Mg(OH)₂ were compared with our nearest ones. On the scale that we had fixed beforehand, from the highest peaks of ZnO and MgO, r²SCAN's with a whole hole were 1.0 eV off on average, or 30% of the peaks' spacing, which misses our bar of 15%. That matched different peaks of MgO, so after seeing the spectra we set the scale here on ZnO alone. On it the miss is 0.5 eV (15%) with a whole hole in either functional, which is no fresh test. Half a hole does as well on the oxides, but gives no separate first peak in the hydroxide. The heights weren't checked, and we found no measured spectrum of a film like these or of a defect. The methods share their atoms, so they can agree on a difference that is only the sample's scatter."], "members": [{"member": "In:Ga:Zn = 2:1:3, cooled at 10 K/ps", "note": "Over 56 values, with a standard error of about 0.06.", "r²SCAN, whole hole": 532.03, "r²SCAN, half a hole": 531.92, "LAK, whole hole": 531.97}, {"member": "In:Ga:Zn = 5:1:3, cooled at 10 K/ps", "note": "Over 48 values, with a standard error of about 0.07.", "r²SCAN, whole hole": 531.77, "r²SCAN, half a hole": 531.65, "LAK, whole hole": 531.72}], "agreement": {"margin": 0.1, "all methods": {"on_each_member's_sign": {"agree": 2, "disagree": 0}, "on_each_pair's_order": {"agree": 1, "disagree": 0}}, "r²SCAN, half a hole against r²SCAN, whole hole": {"on_each_member's_sign": {"agree": 2, "disagree": 0}, "on_each_pair's_order": {"agree": 1, "disagree": 0}, "mean_difference": -0.115, "mean_absolute_difference_as_percent_of_the_mean_size": 0.0, "mean_absolute_difference_in_changes_between_members_as_percent_of_their_mean_size": 3.8}, "LAK, whole hole against r²SCAN, whole hole": {"on_each_member's_sign": {"agree": 2, "disagree": 0}, "on_each_pair's_order": {"agree": 1, "disagree": 0}, "mean_difference": -0.055, "mean_absolute_difference_as_percent_of_the_mean_size": 0.0, "mean_absolute_difference_in_changes_between_members_as_percent_of_their_mean_size": 3.8}}}, {"quantity": "the mean over a film of the mean energy of an O drawn at random, in eV", "methods_and_checks": ["Plane-wave PAW DFT in VASP 6.6.1, with the potentials In_d, Ga_d_GW, Zn, O and H, at 450 eV, in a periodic amorphous cell of about 72 metal atoms, made self-consistent at the one k-point (¼, ¼, ¼). Each run begins with a rough one in PBEsol, which in a charged cell gives a BRMIX warning, as it starts from neutral atoms. Every run is a single point at a structure that r²SCAN relaxed in our DFT code, in a cell that a learned potential had quenched. The O K edge is the absorption of X-rays by one O's 1s electron, in the dipole approximation, as the mean of three polarisations. The cell is made self-consistent, without spin, with a whole 1s electron or half of one taken from that O and from the cell, in the meta-GGA r²SCAN or LAK. With that density held, the empty levels are found at four special k-points. A line's energy is its level, plus the cost in total energy of the whole hole in the same functional, plus one constant for each method, which puts crystalline ZnO's highest peak at 537.6 eV, the median of seven published spectra, which span 1.1 eV. Lines are Gaussians, 1 eV wide at half height, and there are no vibrations or excitations of a second electron. Everything is for 528 to 548 eV. The edge is where the cross-section first reaches 0.25 Mb, the mean energy is weighted by it, and a peak is a maximum that stands out by 3% of the highest. An initial-state shift is the depth of r²SCAN's 1s level with no hole, less the mean in the perfect cell. The O were drawn at random. In, Ga and Zn count as bonded to O within 2.65, 2.35 and 2.5 Å, and to H within 2.45, 2.2 and 2.25, and H to O within 1.3. At three sites in r²SCAN with a whole hole, a 3×3×3 mesh in place of the four k-points changed the cross-section by 1% on average, and moved the edge and peaks by at most 0.1 eV, though a faint peak can come or go. No larger cell was tried, and no second code has repeated a spectrum. Six measured peaks of crystalline β-Ga₂O₃, In₂O₃ and Mg(OH)₂ were compared with our nearest ones. On the scale that we had fixed beforehand, from the highest peaks of ZnO and MgO, r²SCAN's with a whole hole were 1.0 eV off on average, or 30% of the peaks' spacing, which misses our bar of 15%. That matched different peaks of MgO, so after seeing the spectra we set the scale here on ZnO alone. On it the miss is 0.5 eV (15%) with a whole hole in either functional, which is no fresh test. Half a hole does as well on the oxides, but gives no separate first peak in the hydroxide. The heights weren't checked, and we found no measured spectrum of a film like these or of a defect. The methods share their atoms, so they can agree on a difference that is only the sample's scatter."], "members": [{"member": "In:Ga:Zn = 2:1:3, cooled at 10 K/ps", "note": "Over 56 values, with a standard error of about 0.04.", "r²SCAN, whole hole": 538.46, "r²SCAN, half a hole": 538.7, "LAK, whole hole": 538.42}, {"member": "In:Ga:Zn = 5:1:3, cooled at 10 K/ps", "note": "Over 48 values, with a standard error of about 0.04.", "r²SCAN, whole hole": 538.43, "r²SCAN, half a hole": 538.63, "LAK, whole hole": 538.4}], "agreement": {"margin": 0.06, "all methods": {"on_each_member's_sign": {"agree": 2, "disagree": 0}, "on_each_pair's_order": {"agree": 0, "disagree": 0, "too_close_to_tell": 1}}, "r²SCAN, half a hole against r²SCAN, whole hole": {"on_each_member's_sign": {"agree": 2, "disagree": 0}, "on_each_pair's_order": {"agree": 0, "disagree": 0, "too_close_to_tell": 1}, "mean_difference": 0.22, "mean_absolute_difference_as_percent_of_the_mean_size": 0.0, "mean_absolute_difference_in_changes_between_members_as_percent_of_their_mean_size": null}, "LAK, whole hole against r²SCAN, whole hole": {"on_each_member's_sign": {"agree": 2, "disagree": 0}, "on_each_pair's_order": {"agree": 0, "disagree": 0, "too_close_to_tell": 1}, "mean_difference": -0.035, "mean_absolute_difference_as_percent_of_the_mean_size": 0.0, "mean_absolute_difference_in_changes_between_members_as_percent_of_their_mean_size": null}}}]}